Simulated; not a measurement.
{"formula": "BaCa2O3", "space_group": "P-3m1", "property": "lattice thermal conductivity", "of": {"temperature_K": 600}, "method": {"name": "the phonons' Boltzmann equation with three-phonon, four-phonon and isotope scattering, and wave-like tunnelling between branches, on forces from r²SCAN", "program": "The DFT code, phono3py 4.13 and FourPhonon 1.3, with our own scripts for the force constants", "known_error": "In our tests near 300 K, some in PBEsol, crystals that were too anharmonic for this method or had imaginary modes came out at 0.3 to 4 times the measured value."}, "notes": ["Ba and Ca are ordered here on sites with like surroundings, over which a real sample may mix them at random. The conductivity is the ordered model's. Scattering by disorder is left out, so the disordered alloy's may be several times lower, above all where it mixes unlike masses.", "Wavevectors q are in the reciprocal axes of the conventional cell.", "The remaining notes are on the crystal's structure and ground state.", "The gap in r²SCAN is typically 20 to 30% too narrow, by our tests."], "caution": "Some of these results are doubtful; see the notes after them.", "structure": {"cell": {"a": 3.546, "c": 8.839}, "sites": [["Ba", "1a", 0, 0, 0], ["Ca", "2d", "1/3", "2/3", 0.3474], ["O", "1b", 0, 0, 0.5], ["O", "2d", "1/3", "2/3", 0.8047]], "relaxed_in": "r²SCAN", "starting_structure": "a calculated one from the Open Quantum Materials Database"}, "values": {"conductivity_W_per_m_K": null}, "ground_state": {"method": "r²SCAN", "program": "dft", "energy_above_hull_meV_per_atom": 88, "magnetic_order": "none"}, "notes_on_the_results": {"notes": ["The conductivity isn't settled, since at 600 K the calculated widths of its phonons are on average 8.7% of their frequencies, and we trust this perturbation theory only up to 8%. The fitted force constants give no imaginary phonon.", "The solution itself came to 2.05 W/(m K), as a mean over directions. That and the figures below may be far off, and count as no values. In our tests, crystals that were too anharmonic mostly came out at 0.4 to 0.9 times their measured conductivities, but CuI at 4 times. The force constants were fitted to the forces in 124 randomly displaced supercells, with Born charges found by perturbation theory with r²SCAN.", "By direction, the solution came to 2.20 W/(m K) in the plane of a and b, and 1.75 along c.", "The heat capacity is 2.50 MJ/(m³ K). In displacements as large as classical thermal motion's, the cubic forces are 22% of the harmonic ones. The strongest bonds set that figure, which says little of a loosely held atom. Over all the modes, most of which carry little heat, the phonons' widths are on average 8.7% of their frequencies. Four-phonon collisions make 17% of the scattering of those that carry the heat.", "Half of the heat is carried by phonons below 85 cm⁻¹, and nine tenths below 297, in a spectrum that reaches 514. Half is carried by free paths of over 3.9 nm, in modes that hold 2.4% of the heat capacity. Half is carried by phonons that are faster than 2.9 km/s, and half by those that live longer than 1.9 ps. These medians follow whichever modes still carry the heat, so more scattering can raise them.", "By frequency, in steps of 50 cm⁻¹ from zero, the shares of the heat are 32, 26, 14, 9, 4, 5, 2 and 4%, with 4% above 400. By branch, counted from the lowest at each wavevector, the first 6 carry 12, 26, 25, 7, 6 and 3%, and the other 12 together 22%.", "These are the 8 modes with the largest shares of the heat on this mesh of 2,023 wavevectors, each with its number of equivalent wavevectors, its frequency, speed and lifetime, and their joint share: branch 3 at q = (0, 0, 1/7), ×2, 34 cm⁻¹, 6.3 km/s, 32 ps, 5.5%; branch 2 at q = (1/17, 0, 1/7), ×6, 29 cm⁻¹, 3.3 km/s, 29 ps, 3.9%; branch 3 at q = (1/17, 0, 0), ×6, 37 cm⁻¹, 5.6 km/s, 7.5 ps, 3.4%; branch 1 at q = (1/17, 0, 1/7), ×6, 27 cm⁻¹, 3.0 km/s, 25 ps, 2.6%; branch 3 at q = (0, 1/17, 1/7), ×6, 49 cm⁻¹, 5.3 km/s, 6.2 ps, 2.1%; branch 2 at q = (0, 1/17, 1/7), ×6, 29 cm⁻¹, 3.4 km/s, 15 ps, 2.1%; branch 2 at q = (1/17, 0, 0), ×6, 23 cm⁻¹, 3.5 km/s, 9.6 ps, 1.7%; branch 1 at q = (1/17, 0, 0), ×6, 21 cm⁻¹, 3.1 km/s, 12 ps, 1.7%. The modes nearest Γ also stand for the longer waves that the mesh misses, so their shares, and those of the lowest frequencies, depend on the mesh. The four-phonon rates are sampled at random, so the lifetime and share of a mode that is scattered mostly that way can be far off.", "It would be 18% higher without four-phonon scattering, the same with one isotope of each element, and the same by relaxation times, which treat every collision as resisting the flow. Tunnelling between modes gives 20% of it, or 0.41 W/(m K), which is left out of the shares of the heat above. Our own correction for the longest sound waves, which phono3py's mesh samples poorly, gives 8% of the conductivity. In grains of 100 nm, whose walls scatter every phonon, it is 1.80 W/(m K), or 88% as much. That includes 0.41 W/(m K) of tunnelling, which was calculated again with the walls' scattering added to the modes' widths. Of the heat in those grains, tunnelling aside, half is carried below 99 cm⁻¹ and nine tenths below 326, and the lowest three branches carry 56%. With tunnelling, the conductivity within such a grain is 2.01 W/(m K) along a, 2.01 along b and 1.36 along c. Tunnelling isn't calculated again for the mean values without four-phonon scattering and with one isotope of each element, but is held at 0.41 W/(m K).", "By the fitted force constants, the lowest optical mode at Γ is 81 cm⁻¹, moving the atoms mostly perpendicular to c, with 48% of its kinetic energy on Ba, 39% on Ca and 14% on O; and the lowest mode of the waves that double the cell, at A, is 48 cm⁻¹, moving the atoms mostly perpendicular to c, with 94% of its kinetic energy on Ba. A mode can be low because its atoms are heavy, so these shares needn't show which atom is held most loosely.", "At 600 K its phonons are strongly damped. Heat then also shifts their frequencies, which is left out, and can change the value by a third or more.", "A separate calculation of its harmonic spectrum, by frozen waves, found no imaginary mode at its own wavevectors."]}, "run_times": {"this_property": ["Drawing of randomly displaced supercells: 1 s on 4 vCPUs (Intel Xeon).", "r²SCAN single point, 128 runs: from 5 s (18 atoms, 2×2×2 k-mesh) to 18 s (30 atoms, 8 k-points) on 4 vCPUs (AMD EPYC), summing to 23 min.", "r²SCAN DFPT permittivity and Born charges with their ground state (6 atoms, 144 k-points, further k-points of its own for the field's response): 11 s on 4 vCPUs (Intel Xeon 6975P-C).", "phono3py and FourPhonon, phonon Boltzmann transport with three-phonon scattering and randomly sampled four-phonon processes, after a fit of force constants to given forces (6 atoms, 2,023 three-phonon q-points): 2.6 min on 16 vCPUs (Intel Xeon).", "Together these used 2.2 vCPU-hours."]}}